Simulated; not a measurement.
{"formula": "Ca2Ni2Zn3", "space_group": "C2/m", "property": "orbital make-up of the electronic states", "method": {"name": "r²SCAN, with Löwdin's projections of the states", "program": "our DFT code", "known_error": "In our tests on 61 crystals, our DFT code and VASP agreed within 0.05 eV on a centre and 1 point on a share nine times in ten, but another choice of orbitals often changes a share by 10 to 60% of itself, and typically moves a centre by 0.1 eV, or by 0.3 for an early metal's d and 0.7 for a metal's p."}, "notes": ["Our DFT code projects the states on free atoms' orbitals, made orthogonal by Löwdin's method, and our own script averages over energy, so counts and shares are approximate.", "A shell's centre is the mean energy of the middle 80% of its filled states, over all its element's atoms, and its marks are the means around their 10% and 90% points. Its count includes its share of the bonds, so a formally empty shell has one too.", "In our tests against measurement (in arXiv:1505.05245 and arXiv:2007.11150), r²SCAN put the d states of Zn and Cd 1.6 to 3.2 eV too high.", "Energies are from the Fermi level, and states are counted down to −12 eV, or −17 for Zn 3d. A shell may have gaps between its marks, so its centre is a mean and needn't be a level. Weight in a distant band can pull a mark far out, and the centre too.", "Densities of states are of both spins, and are converged to about 5%, except beside narrow peaks and in dips. Those at the Fermi level are averaged over about 0.1 eV, so beside a steep edge they take in its tail.", "The empty d shell of Ca is projected on for the shares, and not for the counts.", "The d shell of Ca is wide enough to take in part of the neighbours' states, so its weight at the Fermi level can be too high."], "caution": "Some of these results are doubtful; see the notes after them.", "structure": {"cell": {"a": 10.207, "b": 3.984, "c": 7.003, "beta": 117.89}, "sites": [["Ca", "4i", 0.3625, 0, 0.2319], ["Ni", "4i", 0.3758, 0, 0.8043], ["Zn", "2a", 0, 0, 0], ["Zn", "4i", 0.156, 0, 0.4315]], "relaxed_in": "r²SCAN", "starting_structure": "a calculated one from the Open Quantum Materials Database"}, "values": {"filled_shells": {"Ni 3d": {"electrons_per_atom": 9.1, "centre_eV": -1.61, "lower_mark_eV": -2.5, "upper_mark_eV": -0.9}, "Zn 3d": {"electrons_per_atom": 10.0, "centre_eV": -7.31, "lower_mark_eV": -7.7, "upper_mark_eV": -6.9}}, "states_at_the_fermi_level_per_eV_per_atom": 0.51, "mean_states_per_eV_per_atom_in_ranges_from_the_fermi_level": {"−1.5 to 0 eV": 1.0, "−0.3 to 0 eV": 0.51, "0 to 0.3 eV": 0.46, "0 to 1.5 eV": 0.51}, "shares_at_the_fermi_level_percent": {"Ni 3d": 28, "Ca 3d": 23, "Zn 3d": 1, "the rest": 48}, "states_at_the_fermi_level_per_eV_per_atom_of_its_element": {"Ca 3d": 0.42, "Ni 3d": 0.5, "Zn 3d": 0.011}}, "ground_state": {"method": "r²SCAN", "program": "our DFT code", "energy_above_hull_meV_per_atom": 0, "magnetic_order": "none"}, "notes_on_the_results": {"notes": ["Within 1.5 eV of the Fermi level the density of states, per eV and atom and averaged over about 0.1 eV, is highest (3.06) at the lower end of that range. Within 1.5 eV of the Fermi level it is lowest (0.43) at +0.25 eV.", "The rest of the states lies in shells that aren't named, such as most elements' outer s, or in no orbital, as between the atoms. At the Fermi level it is so large that the named shells are a poor description. Most metals' empty p shells aren't projected on, so their neighbours' counts and shares take in part of that weight."]}, "run_times": {"this_property": ["Our DFT code, r²SCAN single point with density of states, 2 runs (7 atoms, 10×10×10 k-mesh, 19×19×19 k-mesh for the density of states): 58 to 75 s each on 16 vCPUs (AMD EPYC).", "Of these, the runs added for the analysis of the shells (methods run: r²SCAN) used 20 vCPU-minutes.", "Of these, the runs added for the analysis of the Fermi level (methods run: r²SCAN) used 15 vCPU-minutes.", "A calculation may also rest on runs that weren't added for it."]}}